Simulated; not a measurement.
{"formula": "Bi2RuO5", "space_group": "P2_1/c", "property": "effective masses", "method": {"name": "r²SCAN without spin–orbit coupling or phonons, as the bare bands' conductivity masses, averaged over each edge's carriers at 300 K", "program": "The DFT code and BoltzTraP2 26.3.1", "known_error": "We have no test on magnets or on bands as narrow as its electrons', whose masses depend strongly on the functional, and whose real carriers often hop as small polarons."}, "notes": ["A carrier's mass is the harmonic mean over directions.", "The distance to the next band is the least at one k-point, among the states within 0.1 eV of the edge.", "Spin–orbit coupling on its heavy atoms can change the masses markedly.", "The moments are held in their order, which a real crystal may have lost at 300 K. Another order, even of nearly the same energy, can halve or double a heavy mass.", "The remaining notes are on the crystal's structure and ground state.", "The magnetic orders were compared without spin–orbit coupling, which is strong on Ru, and can change which is lowest.", "r²SCAN can choose the wrong magnetic order, or give one to a crystal that really has none."], "caution": "Some of these results are doubtful; see the notes after them.", "values": {"electron_mass_mₑ": 6.0, "electron_masses_by_direction_mₑ": {"at 5° from the normal to the bc plane": 3.1, "at 5° from c": 7.1, "along b": 28}, "electron_density_of_states_mass_mₑ": 7.8, "effective_density_of_conduction_states_at_300_K_per_cm3": 5.5e+20, "distance_to_the_next_conduction_band_of_its_spin_eV": 0.0, "hole_mass_mₑ": 0.87, "hole_masses_by_direction_mₑ": {"along a": 0.3, "along b": 23, "normal to the ab plane": 44}, "hole_density_of_states_mass_mₑ": 3.0, "effective_density_of_valence_states_at_300_K_per_cm3": 1.3e+20, "distance_to_the_next_valence_band_of_its_spin_eV": 0.0}, "structure": {"cell": {"a": 3.893, "b": 15.271, "c": 7.948, "beta": 93.95}, "sites": [["Bi", "4e", 0.1831, 0.2454, 0.3205], ["Bi", "4e", 0.2488, 0.5758, 0.8661], ["Ru", "4e", 0.2404, 0.5672, 0.4175], ["O", "4e", 0.1432, 0.172, 0.5808], ["O", "4e", 0.205, 0.5013, 0.212], ["O", "4e", 0.242, 0.6422, 0.6289], ["O", "4e", 0.2569, 0.0458, 0.063], ["O", "4e", 0.2714, 0.6774, 0.2822]], "relaxed_in": "r²SCAN", "starting_structure": "a calculated one from the Alexandria database"}, "ground_state": {"method": "r²SCAN", "program": "dft", "energy_above_hull_meV_per_atom": 97, "magnetic_order": "antiferromagnetic"}, "notes_on_the_results": {"notes": ["The gap of these bands, 0.29 eV, is well under HSE06's, 1.66, but HSE06 can overstate the gaps of such compounds, so either may be the nearer.", "The real crystal may be a metal, without these band edges.", "The magnetic cell is twice as large as the crystal's primitive cell. That folds the bands, so the next band can be the same one, brought from another wavevector.", "The remaining notes are on the crystal's structure and ground state.", "The crystal's relaxation began in space group Pnma with 32 atoms in the primitive cell, and didn't keep that symmetry.", "One compound that might be among its lowest competing phases, Bi₁₅Ru₁₆O₅₅ (from the Materials Project, space group Cm, with 172 atoms in its primitive cell), went uncalculated, so the energy above the hull may be too low.", "The ground state's band edges weren't searched for again with spin–orbit coupling, so its gap with that may be too wide.", "Without a U, the gap in r²SCAN of a compound with moments on an open d shell can be several times too narrow."]}, "run_times": {"this_property": ["r²SCAN single point with band energies, 10 runs (64 atoms, 48 k-points, spin-polarised): from 80 s (bands at 1 k-point) to 8.4 min (bands at 206 k-points) on 16 vCPUs (AMD EPYC), summing to 48 min.", "BoltzTraP2, band interpolation and Boltzmann transport (64 atoms, 24 bands, 451 irreducible k-points): 28 s on 4 vCPUs (Intel Xeon).", "Together these used 13 vCPU-hours."]}}